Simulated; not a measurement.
{"formula": "La2Au4Al3Sn", "space_group": "P-4m2", "property": "plasma frequency and Fermi velocity", "method": {"name": "r²SCAN", "program": "The DFT code and BoltzTraP2 26.3.1", "known_error": "In our tests on 28 metals, its plasma frequencies missed the measured ones by 13% in the median and were mostly too high, most of all in the magnets Fe and FeSn, at 1.7 and 2.6 times the measured."}, "notes": ["BoltzTraP2 interpolated the bands from 616 irreducible k-points. The sums over the Fermi surface are at 300 K, without spin–orbit coupling. The plasma frequency is Drude's, unscreened. All electrons are taken to have one mean free path λ, which isn't calculated. Correlations that make electrons heavier are left out."], "structure": {"cell": {"a": 4.473, "c": 10.803}, "sites": [["La", "2g", 0, 0.5, 0.2411], ["Au", "1a", 0, 0, 0], ["Au", "1b", 0.5, 0.5, 0], ["Au", "2g", 0, 0.5, 0.6443], ["Al", "1c", 0.5, 0.5, 0.5], ["Al", "2g", 0, 0.5, 0.8778], ["Sn", "1d", 0, 0, 0.5]], "relaxed_in": "r²SCAN", "starting_structure": "a calculated one from the Alexandria database"}, "values": {"plasma_frequency_eV": 5.02, "rms_fermi_velocity_1e5_m_per_s": 6.61, "resistivity_times_mean_free_path_1e-16_ohm_m2": 13.7, "lowest_plasma_frequency_eV": 4.19, "highest_plasma_frequency_eV": 5.38, "resistivity_times_mean_free_path_along_best_axis_1e-16_ohm_m2": 12.0, "resistivity_times_mean_free_path_along_worst_axis_1e-16_ohm_m2": 19.0}, "ground_state": {"method": "r²SCAN", "program": "dft", "energy_above_hull_meV_per_atom": 19, "magnetic_order": "none"}, "notes_on_the_results": {"notes": ["The plasma frequency is 5.38 eV in the ab plane and 4.19 along c, with a root mean square of 5.02. On their own k-mesh, these sums have 0.48 states per eV and atom at the Fermi level.", "The resistivity times λ is 12.0 × 10⁻¹⁶ Ω m² in the ab plane and 19.0 along c, with a harmonic mean of 13.7."]}, "run_times": {"this_property": ["r²SCAN single point with band energies (10 atoms, 196 k-points, bands at 50 k-points): 22 s on 4 vCPUs (AMD EPYC).", "r²SCAN single point with band energies, 6 runs (10 atoms, 196 k-points): from 13 s (bands at 105 k-points) to 31 s (bands at 320 k-points) on 16 vCPUs (AMD EPYC), summing to 2.3 min.", "BoltzTraP2, band interpolation and Boltzmann transport, 4 runs (10 atoms, 6 bands): from 8 s (105 irreducible k-points) to 10 s (616 irreducible k-points) on 4 vCPUs (AMD EPYC), summing to 36 s.", "Together these used 41 vCPU-minutes."]}}